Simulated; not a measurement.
{"formula": "LaWN3", "space_group": "R3c", "property": "electronic permittivity and Born charges", "method": {"name": "HSE06 perturbation theory, with the ions held, on the structure from r²SCAN", "program": "dft", "known_error": "In our tests of HSE06 on 19 crystals without moments, the electronic permittivity was typically 2% from the measured one, and at worst 35% too low."}, "notes": ["The indices and the reflectance, at normal incidence, hold well below the gap and above the vibrations, and the polarisability is by Clausius and Mossotti's relation. A single permittivity is a mean over directions, and the single index and the reflectance follow from the mean electronic permittivity. The principal indices are listed lowest first, and the birefringence is their spread.", "Tensors have x along a and y in the plane of a and b, and a Born tensor is that of the atom at its site's listed position, with a row for each direction of the field.", "The structure's stability wasn't tested in HSE06.", "The values leave out spin–orbit coupling.", "The remaining notes are on the crystal's structure and ground state.", "The gap in r²SCAN is typically 20 to 30% too narrow, by our tests."], "caution": "Some of these results are doubtful; see the notes after them.", "values": {"electronic_permittivity": 10.3, "refractive_index": 3.2, "principal_refractive_indices": [2.929, 3.333, 3.333], "birefringence": 0.404, "reflectance_below_the_gap": 0.275, "electronic_polarisability_Å3_per_formula_unit": 11.7, "electronic_permittivity_tensor": [[11.1, 0, 0], [0, 11.1, 0], [0, 0, 8.58]], "born_charges_e": [{"site": "La", "mean": 4.39, "tensor": [[4.58, -0.48, 0], [0.48, 4.58, 0], [0, 0, 4.01]]}, {"site": "W", "mean": 8.63, "tensor": [[10.0, 0.67, 0], [-0.67, 10.0, 0], [0, 0, 5.9]]}, {"site": "N", "mean": -4.34, "tensor": [[-6.22, -1.25, 1.62], [-1.49, -3.5, 0.73], [1.44, 0.51, -3.3]]}]}, "structure": {"cell": {"a": 5.681, "c": 13.925}, "sites": [["La", "6a", 0, 0, 0], ["W", "6a", 0, 0, 0.2479], ["N", "18b", 0.0006, 0.4511, 0.0186]], "relaxed_in": "r²SCAN", "starting_structure": "a calculated one from the Materials Project"}, "ground_state": {"method": "r²SCAN", "program": "dft", "energy_above_hull_meV_per_atom": 0, "magnetic_order": "none"}, "notes_on_the_results": {"notes": ["Where the gap without exact exchange is narrow or closed, as it is here, HSE06's electronic permittivity can be far off."]}, "run_times": {"this_property": ["HSE06 single point (10 atoms, 3×3×3 k-mesh): 10 s on 16 vCPUs (AMD EPYC).", "HSE06 DFPT permittivity and Born charges with their ground state (10 atoms, 3×3×3 k-mesh, further k-points of its own for the field's response): 54 s on 16 vCPUs (AMD EPYC).", "Together these used 17 vCPU-minutes."]}}